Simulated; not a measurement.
{"formula": "HgCd2Te2Se", "space_group": "Cmc2_1", "property": "point defect", "of": {"defect": "In on Cd's site"}, "method": {"name": "HSE06 supercell at one k-point, with the atoms held where r²SCAN+rVV10 left them after a search in PBEsol, and corrected for its size", "program": "VASP 6.6.1, with our DFT code for the band gap and the permittivities, and pydefect 0.10.1 for the correction"}, "notes": ["Charges from +1 to −1 were calculated, in a supercell of 48 atoms whose images lie 10.8 Å apart. There, at one mean-value k-point, away from Γ, VASP relaxed twelve defect structures with PBEsol, and then, with r²SCAN+rVV10, the best at each charge that the defect held. A relaxation stops, often at its first step in the second functional, once it is predicted to gain under 4 meV more in the first or 8 meV in the second, and that gain is counted. One that runs out of steps may have up to 50 meV left. The size correction (after Kumagai and Oba) uses a static permittivity of 12.6 to 13.7 by axis.", "Only the nearest neighbours are listed, so longer bonds may be left out.", "A shallow level's depth isn't the hybrid's own, since the model takes its mass and permittivity from the study in r²SCAN.", "The remaining notes are on the crystal's structure and ground state.", "Without spin–orbit coupling, a narrow gap in r²SCAN+rVV10 of a compound of Sb, Te, Hg or Tl can be too wide as well as too narrow.", "With spin–orbit coupling a gap in r²SCAN+rVV10 is usually too narrow, so it needn't be nearer the real one than the gap without."], "values": {"host_band_gap_eV": 1.01, "stable_charges": [1, 0], "transition_levels": [{"charges": "+1/0", "above_valence_band_eV": 1.01, "below_conduction_band_eV": 0.0, "kind": "shallow donor"}]}, "structure": {"cell": {"a": 13.528, "b": 7.801, "c": 7.404}, "sites": [["Hg", "4a", 0, 0.1631, 0], ["Cd", "8b", 0.158, 0.3232, 0.4751], ["Te", "8b", 0.1656, 0.3336, 0.8561], ["Se", "4a", 0, 0.1575, 0.361]], "relaxed_in": "r²SCAN+rVV10", "starting_structure": "a calculated one from the Alexandria database"}, "ground_state": {"method": "r²SCAN+rVV10", "program": "our DFT code", "energy_above_hull_meV_per_atom": 35, "magnetic_order": "none"}, "notes_on_the_results": {"notes": ["VASP then ran HSE06 on two of the defect's structures and on the perfect cell, with the atoms held. Those are the states that were stable in r²SCAN or might become so, and the hybrid hasn't tested any other charge. The valence-band top is the perfect cell's highest level, moved by r²SCAN's step from its k-point to the true top, and the gap of 1.0 eV is HSE06's by our DFT code. These values leave out spin–orbit coupling, which narrows the ground state's gap by 0.19 eV.", "As the Fermi level rises through the gap, the defect's charge goes from +1 to 0. (+1/0) is shallow: no deeper state of its electron was found, and a hydrogen-like model with a calculated band mass of 0.082 free-electron masses binds it by under 0.01 eV. No negative state was found to be stable in the gap.", "Counting from the valence-band top, the study from r²SCAN+rVV10's energies, in the same gap, has (+1/0) shallow, under 0.01 eV from the conduction-band bottom by a hydrogen-like model.", "At a charge of +1, it has 1 Se at 2.61 Å and 3 Te at 2.80 Å, where Cd had 1 Se at 2.64 Å and 3 Te at 2.82 Å."], "on_the_method": {"known_error": "Twenty donors' levels were 0.13 eV from measured ones on average, but the eight deeper than 0.1 eV were 0.3 off and the worst 1.2."}}, "run_times": {"this_property": ["Our DFT code, r²SCAN single point, 2 runs (12 atoms): 14 s (3×3×3 k-mesh) and 35 s (5×5×5 k-mesh) on 4 vCPUs (AMD EPYC).", "Our DFT code, r²SCAN single point with band energies (12 atoms, 72 k-points, bands at 76 k-points): 23 s on 16 vCPUs (AMD EPYC).", "Our DFT code, r²SCAN single point with band energies (12 atoms, 72 k-points, bands at 4 k-points): 23 s on 4 vCPUs (AMD EPYC).", "Our DFT code, HSE06 single point (12 atoms, 36 k-points): 2.3 min on 16 vCPUs (AMD EPYC).", "Our DFT code, r²SCAN single point with band energies (12 atoms, 60 k-points, bands at 4 k-points): 24 s on 4 vCPUs (AMD EPYC).", "Our DFT code, r²SCAN DFPT Γ-point phonons, permittivity and Born charges with their ground state (12 atoms, 5×5×5 k-mesh, further k-points of its own for the field's response): 3.7 min on 16 vCPUs (AMD EPYC).", "pydefect, finite-size charge corrections, 14 runs: 2 to 3 s each on 4 vCPUs (AMD EPYC), summing to 32 s.", "Its runs, timed or not, include those on the perfect crystal, and the semilocal search for the defect's structures."]}}